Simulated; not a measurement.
{"formula": "Zr4AuC2S", "space_group": "P-6m2", "property": "Mössbauer parameters", "of": {"nucleus": "197Au"}, "method": {"name": "r²SCAN", "program": "dft", "known_error": "Those of linear gold(I) were 11 to 38% too small, and those of square-planar gold(III) up to 1.9 mm/s off, most of all where the measured one is near zero. These runs use the DFT code's usual PAW data, as the ground state did."}, "notes": ["The hyperfine field rests on the calculated magnetic order, leaves out its orbital and dipolar parts, which can be as large, and isn't given as a value. It has hardly been tested at this nucleus, and may be several times off.", "Spin–orbit coupling is left out, which can move the gradients at and beside Au. In our tests it moved some heavy elements' by next to nothing, and Bi's in Bi₂Se₃ by over half.", "The gradients are those of the magnetic state, whose order, uneven filling of the orbitals or slight distortion can give a site a gradient or an asymmetry that the structure's symmetry forbids.", "The line was fitted to shifts from −1.47 to +2.45 mm/s, so one outside that range may be further off."], "caution": "The crystal's structure or ground state is in some doubt; see the notes after the results.", "structure": {"cell": {"a": 3.388, "c": 13.114}, "sites": [["Zr", "2g", 0, 0, 0.3609], ["Zr", "2h", "1/3", "2/3", 0.1697], ["Au", "1a", 0, 0, 0], ["C", "2i", "2/3", "1/3", 0.2652], ["S", "1d", "1/3", "2/3", 0.5]], "relaxed_in": "r²SCAN", "starting_structure": "a calculated one from the Open Quantum Materials Database"}, "values": {"sites": {"Au": {"isomer_shift_mm_per_s": null, "quadrupole_splitting_mm_per_s": -3.06, "Vzz_1e21_V_per_m2": -28.9, "asymmetry": 0, "Vzz_axis": "along c", "contact_hyperfine_field_T": null}}}, "ground_state": {"method": "r²SCAN", "program": "dft", "energy_above_hull_meV_per_atom": 40, "magnetic_order": "ferromagnetic", "kind_of_order_is_decided_in_this_method": false}, "notes_on_the_results": {"notes": ["The parameters are for atoms at rest. Velocities are for the γ ray of 77.3 keV. The splitting has the sign of eQVzz, for the ground level's tabulated quadrupole moment Q of +547 mb (Stone, IAEA, INDC(NDS)-0833, 2021).", "At Au the isomer shift comes out as +6.39 mm/s.", "At Au the calculation gives a contact hyperfine field of −24.8 T, counted as positive along the crystal's net spin moment.", "By Löwdin's projections in the DFT code, Au's d orbitals hold 9.61 electrons, and dxy + dx²−y² − (dxz + dyz)/2 − dz² is +0.07, with z along the axis of Vzz. These counts move charge from anions to cations, so they compare only between sites with like neighbours, and to about 0.03 electron. A positive imbalance makes Vzz more positive, but uneven p orbitals, which aren't counted, often outweigh it.", "The isomer shift is against a source in Pt, from the density at the nucleus by a straight line that is fitted to the measured shifts of 12 sites. It misses those by nearly a fifth of their range, so the shift isn't given as a value.", "The remaining notes are on the crystal's structure and ground state.", "The magnetic order is undecided, since the lowest states are too close to rank with confidence. DFT often gives a metal weak moments that the real one lacks, so this one's may not be real.", "Spin–orbit coupling takes the ground state's density of states at the Fermi level from 0.46 to 0.58 per eV per atom."]}, "run_times": {"this_property": ["r²SCAN single point with electric field gradients (8 atoms, 4,032 k-points, spin-polarised): 5.7 min on 4 vCPUs (Intel Xeon).", "r²SCAN single point with electric field gradients on a coarser k-mesh as a check (8 atoms, 1,805 k-points, spin-polarised): 3.4 min on 4 vCPUs (Intel Xeon).", "r²SCAN single point (8 atoms, 900 k-points, spin-polarised): 1.7 min on 4 vCPUs (AMD EPYC).", "Together these used 43 vCPU-minutes."]}}